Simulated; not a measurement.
{"formula": "RbBe2P3O10", "space_group": "C2/c", "property": "infrared spectrum", "method": {"name": "r²SCAN, from the harmonic vibrations at Γ and the Born charges", "program": "dft", "known_error": "In our tests of r²SCAN on 200 measured infrared and Raman lines of 41 crystals, half of the frequencies were within 1.6% and nine in ten within 7%, soft ones worst, but no intensity was compared with a measurement."}, "notes": ["By symmetry, the optical modes are 23Ag + 25Bg, seen in Raman spectra alone; and 22Au + 23Bu, seen in infrared spectra alone.", "Only a few kinds of bond are examined in naming a mode's motion, so it may also stretch others.", "The lines are at their harmonic, transverse frequencies. Stability away from Γ wasn't calculated. Intensities are areas, averaged over directions and for a mole of the formula as it's written. A relative one has the largest as 100, and is null where symmetry forbids the line. Brackets give the direction of the field that is absorbed. Only the main shares of the kinetic energy are given.", "The remaining notes are on the crystal's structure and ground state.", "The gap in r²SCAN is typically 20 to 30% too narrow, by our tests."], "caution": "Some of these results are doubtful; see the notes after them.", "structure": {"cell": {"a": 12.213, "b": 8.715, "c": 8.956, "beta": 117.4}, "sites": [["Rb", "4e", 0, 0.2001, 0.25], ["Be", "8f", 0.2438, 0.0438, 0.0623], ["P", "4e", 0, 0.6188, 0.25], ["P", "8f", 0.1828, 0.1849, 0.7467], ["O", "8f", 0.0486, 0.2709, 0.6523], ["O", "8f", 0.106, 0.4727, 0.8763], ["O", "8f", 0.1707, 0.0675, 0.8625], ["O", "8f", 0.1955, 0.115, 0.6018], ["O", "8f", 0.2246, 0.1893, 0.1629]], "relaxed_in": "r²SCAN", "starting_structure": "a measured one from the Crystallography Open Database"}, "values": {"infrared_active_lines": 45, "strongest_line_cm-1": 678, "its_intensity_km_per_mol": 1508, "total_intensity_km_per_mol": 10891, "highest_polar_longitudinal_frequency_cm-1": 1307, "lines": [{"frequency_cm-1": 35, "symmetry": "Bg", "relative_intensity": null, "raman_active": true, "kinetic_energy": "O 44%, Rb 35%, P 20%"}, {"frequency_cm-1": 52, "symmetry": "Bg", "relative_intensity": null, "raman_active": true, "kinetic_energy": "Rb 76%, O 17%"}, {"frequency_cm-1": 54, "symmetry": "Bu (⊥ b)", "relative_intensity": 2, "raman_active": false, "kinetic_energy": "Rb 73%, O 17%"}, {"frequency_cm-1": 69, "symmetry": "Ag", "relative_intensity": null, "raman_active": true, "kinetic_energy": "Rb 69%, O 24%"}, {"frequency_cm-1": 74, "symmetry": "Bg", "relative_intensity": null, "raman_active": true, "kinetic_energy": "Rb 86%"}, {"frequency_cm-1": 79, "symmetry": "Bu (⊥ b)", "relative_intensity": 2, "raman_active": false, "kinetic_energy": "Rb 75%, O 16%"}, {"frequency_cm-1": 91, "symmetry": "Au (∥ b)", "relative_intensity": 2, "raman_active": false, "kinetic_energy": "Rb 76%, O 15%"}, {"frequency_cm-1": 95, "symmetry": "Ag", "relative_intensity": null, "raman_active": true, "kinetic_energy": "O 54%, Rb 29%"}, {"frequency_cm-1": 106, "symmetry": "Bg", "relative_intensity": null, "raman_active": true, "kinetic_energy": "O 80%"}, {"frequency_cm-1": 106, "symmetry": "Bu (⊥ b)", "relative_intensity": 0, "raman_active": false, "kinetic_energy": "O 78%, P 17%"}, {"frequency_cm-1": 108, "symmetry": "Au (∥ b)", "relative_intensity": 0, "raman_active": false, "kinetic_energy": "O 73%, P 26%"}, {"frequency_cm-1": 137, "symmetry": "Ag", "relative_intensity": null, "raman_active": true, "kinetic_energy": "O 65%, P 28%"}, {"frequency_cm-1": 149, "symmetry": "Ag", "relative_intensity": null, "raman_active": true, "kinetic_energy": "O 73%, P 24%"}, {"frequency_cm-1": 155, "symmetry": "Bg", "relative_intensity": null, "raman_active": true, "kinetic_energy": "O 84%"}, {"frequency_cm-1": 168, "symmetry": "Au (∥ b)", "relative_intensity": 0, "raman_active": false, "kinetic_energy": "O 79%, P 19%"}, {"frequency_cm-1": 182, "symmetry": "Bu (⊥ b)", "relative_intensity": 0, "raman_active": false, "kinetic_energy": "O 83%, P 16%"}, {"frequency_cm-1": 198, "symmetry": "Bg", "relative_intensity": null, "raman_active": true, "kinetic_energy": "O 71%, P 26%"}, {"frequency_cm-1": 223, "symmetry": "Ag", "relative_intensity": null, "raman_active": true, "kinetic_energy": "O 82%, P 17%"}, {"frequency_cm-1": 230, "symmetry": "Bg", "relative_intensity": null, "raman_active": true, "kinetic_energy": "O 69%, P 25%"}, {"frequency_cm-1": 235, "symmetry": "Bu (⊥ b)", "relative_intensity": 0, "raman_active": false, "kinetic_energy": "O 89%"}, {"frequency_cm-1": 247, "symmetry": "Bg", "relative_intensity": null, "raman_active": true, "kinetic_energy": "O 79%, P 18%"}, {"frequency_cm-1": 253, "symmetry": "Au (∥ b)", "relative_intensity": 0, "raman_active": false, "kinetic_energy": "O 78%, P 17%"}, {"frequency_cm-1": 265, "symmetry": "Au (∥ b)", "relative_intensity": 0, "raman_active": false, "kinetic_energy": "O 90%"}, {"frequency_cm-1": 265, "symmetry": "Ag", "relative_intensity": null, "raman_active": true, "kinetic_energy": "O 76%, P 15%"}, {"frequency_cm-1": 266, "symmetry": "Ag", "relative_intensity": null, "raman_active": true, "kinetic_energy": "O 81%"}, {"frequency_cm-1": 273, "symmetry": "Bu (⊥ b)", "relative_intensity": 0, "raman_active": false, "kinetic_energy": "O 88%"}, {"frequency_cm-1": 293, "symmetry": "Bg", "relative_intensity": null, "raman_active": true, "kinetic_energy": "O 96%"}, {"frequency_cm-1": 307, "symmetry": "Au (∥ b)", "relative_intensity": 0, "raman_active": false, "kinetic_energy": "O 92%"}, {"frequency_cm-1": 308, "symmetry": "Bu (⊥ b)", "relative_intensity": 1, "raman_active": false, "kinetic_energy": "O 95%"}, {"frequency_cm-1": 318, "symmetry": "Ag", "relative_intensity": null, "raman_active": true, "kinetic_energy": "O 93%"}, {"frequency_cm-1": 324, "symmetry": "Au (∥ b)", "relative_intensity": 0, "raman_active": false, "kinetic_energy": "O 84%"}, {"frequency_cm-1": 358, "symmetry": "Bg", "relative_intensity": null, "raman_active": true, "kinetic_energy": "O 80%"}, {"frequency_cm-1": 362, "symmetry": "Bu (⊥ b)", "relative_intensity": 2, "raman_active": false, "kinetic_energy": "O 68%, P 26%"}, {"frequency_cm-1": 369, "symmetry": "Bu (⊥ b)", "relative_intensity": 0, "raman_active": false, "kinetic_energy": "O 82%"}, {"frequency_cm-1": 369, "symmetry": "Bg", "relative_intensity": null, "raman_active": true, "kinetic_energy": "O 64%, P 31%"}, {"frequency_cm-1": 377, "symmetry": "Au (∥ b)", "relative_intensity": 4, "raman_active": false, "kinetic_energy": "O 86%"}, {"frequency_cm-1": 383, "symmetry": "Ag", "relative_intensity": null, "raman_active": true, "kinetic_energy": "O 70%, P 18%"}, {"frequency_cm-1": 442, "symmetry": "Bu (⊥ b)", "relative_intensity": 1, "raman_active": false, "kinetic_energy": "O 70%, P 24%"}, {"frequency_cm-1": 443, "symmetry": "Au (∥ b)", "relative_intensity": 6, "raman_active": false, "kinetic_energy": "O 48%, P 27%, Be 25%"}, {"frequency_cm-1": 447, "symmetry": "Bg", "relative_intensity": null, "raman_active": true, "kinetic_energy": "O 61%, P 20%, Be 19%"}, {"frequency_cm-1": 454, "symmetry": "Ag", "relative_intensity": null, "raman_active": true, "kinetic_energy": "O 61%, Be 22%, P 17%"}, {"frequency_cm-1": 467, "symmetry": "Bu (⊥ b)", "relative_intensity": 21, "raman_active": false, "kinetic_energy": "O 58%, P 25%, Be 17%"}, {"frequency_cm-1": 477, "symmetry": "Au (∥ b)", "relative_intensity": 2, "raman_active": false, "kinetic_energy": "O 91%"}, {"frequency_cm-1": 481, "symmetry": "Ag", "relative_intensity": null, "raman_active": true, "kinetic_energy": "O 96%"}, {"frequency_cm-1": 486, "symmetry": "Bg", "relative_intensity": null, "raman_active": true, "kinetic_energy": "O 57%, P 32%"}, {"frequency_cm-1": 497, "symmetry": "Bu (⊥ b)", "relative_intensity": 20, "raman_active": false, "kinetic_energy": "O 62%, P 27%"}, {"frequency_cm-1": 497, "symmetry": "Au (∥ b)", "relative_intensity": 7, "raman_active": false, "kinetic_energy": "O 73%, P 17%"}, {"frequency_cm-1": 502, "symmetry": "Bg", "relative_intensity": null, "raman_active": true, "kinetic_energy": "O 75%, P 20%"}, {"frequency_cm-1": 506, "symmetry": "Ag", "relative_intensity": null, "raman_active": true, "kinetic_energy": "O 74%, P 18%"}, {"frequency_cm-1": 515, "symmetry": "Ag", "relative_intensity": null, "raman_active": true, "kinetic_energy": "O 63%, Be 23%"}, {"frequency_cm-1": 538, "symmetry": "Bu (⊥ b)", "relative_intensity": 4, "raman_active": false, "kinetic_energy": "O 70%, Be 15%"}, {"frequency_cm-1": 539, "symmetry": "Bg", "relative_intensity": null, "raman_active": true, "kinetic_energy": "O 79%, P 17%"}, {"frequency_cm-1": 551, "symmetry": "Au (∥ b)", "relative_intensity": 16, "raman_active": false, "kinetic_energy": "O 72%, P 20%"}, {"frequency_cm-1": 604, "symmetry": "Ag", "relative_intensity": null, "raman_active": true, "kinetic_energy": "O 87%"}, {"frequency_cm-1": 618, "symmetry": "Au (∥ b)", "relative_intensity": 0, "raman_active": false, "kinetic_energy": "O 83%"}, {"frequency_cm-1": 625, "symmetry": "Bg", "relative_intensity": null, "raman_active": true, "kinetic_energy": "O 69%, P 20%"}, {"frequency_cm-1": 627, "symmetry": "Bu (⊥ b)", "relative_intensity": 8, "raman_active": false, "kinetic_energy": "O 76%, P 22%"}, {"frequency_cm-1": 662, "symmetry": "Bg", "relative_intensity": null, "raman_active": true, "kinetic_energy": "Be 67%, O 25%"}, {"frequency_cm-1": 678, "symmetry": "Bu (⊥ b)", "relative_intensity": 100, "raman_active": false, "kinetic_energy": "Be 60%, O 30%"}, {"frequency_cm-1": 693, "symmetry": "Au (∥ b)", "relative_intensity": 4, "raman_active": false, "kinetic_energy": "O 46%, Be 38%, P 15%"}, {"frequency_cm-1": 695, "symmetry": "Ag", "relative_intensity": null, "raman_active": true, "kinetic_energy": "Be 55%, O 39%"}, {"frequency_cm-1": 718, "symmetry": "Bu (⊥ b)", "relative_intensity": 43, "raman_active": false, "kinetic_energy": "Be 57%, O 36%"}, {"frequency_cm-1": 719, "symmetry": "Ag", "relative_intensity": null, "raman_active": true, "kinetic_energy": "O 50%, P 44%"}, {"frequency_cm-1": 725, "symmetry": "Au (∥ b)", "relative_intensity": 0, "raman_active": false, "kinetic_energy": "O 50%, Be 29%, P 21%"}, {"frequency_cm-1": 730, "symmetry": "Bg", "relative_intensity": null, "raman_active": true, "kinetic_energy": "O 48%, Be 45%"}, {"frequency_cm-1": 756, "symmetry": "Au (∥ b)", "relative_intensity": 67, "raman_active": false, "kinetic_energy": "Be 74%, O 19%"}, {"frequency_cm-1": 779, "symmetry": "Ag", "relative_intensity": null, "raman_active": true, "kinetic_energy": "Be 63%, O 31%"}, {"frequency_cm-1": 791, "symmetry": "Bu (⊥ b)", "relative_intensity": 25, "raman_active": false, "kinetic_energy": "Be 64%, O 22%"}, {"frequency_cm-1": 805, "symmetry": "Ag", "relative_intensity": null, "raman_active": true, "kinetic_energy": "Be 67%, O 25%"}, {"frequency_cm-1": 808, "symmetry": "Bg", "relative_intensity": null, "raman_active": true, "kinetic_energy": "Be 63%, O 32%"}, {"frequency_cm-1": 811, "symmetry": "Bu (⊥ b)", "relative_intensity": 4, "raman_active": false, "kinetic_energy": "P 39%, O 37%, Be 25%"}, {"frequency_cm-1": 825, "symmetry": "Au (∥ b)", "relative_intensity": 8, "raman_active": false, "kinetic_energy": "Be 57%, O 23%, P 21%"}, {"frequency_cm-1": 841, "symmetry": "Bg", "relative_intensity": null, "raman_active": true, "kinetic_energy": "P 45%, O 28%, Be 27%"}, {"frequency_cm-1": 904, "symmetry": "Bg", "relative_intensity": null, "raman_active": true, "kinetic_energy": "O 78%, P 21%", "motion": "stretches P–O"}, {"frequency_cm-1": 907, "symmetry": "Bu (⊥ b)", "relative_intensity": 63, "raman_active": false, "kinetic_energy": "O 78%, P 21%", "motion": "stretches P–O"}, {"frequency_cm-1": 977, "symmetry": "Au (∥ b)", "relative_intensity": 38, "raman_active": false, "kinetic_energy": "O 73%, P 22%", "motion": "stretches P–O"}, {"frequency_cm-1": 981, "symmetry": "Ag", "relative_intensity": null, "raman_active": true, "kinetic_energy": "O 73%, P 22%", "motion": "stretches P–O"}, {"frequency_cm-1": 1058, "symmetry": "Ag", "relative_intensity": null, "raman_active": true, "kinetic_energy": "O 94%", "motion": "stretches P–O"}, {"frequency_cm-1": 1061, "symmetry": "Au (∥ b)", "relative_intensity": 2, "raman_active": false, "kinetic_energy": "O 89%", "motion": "stretches P–O"}, {"frequency_cm-1": 1093, "symmetry": "Bu (⊥ b)", "relative_intensity": 31, "raman_active": false, "kinetic_energy": "O 81%", "motion": "stretches P–O"}, {"frequency_cm-1": 1099, "symmetry": "Bg", "relative_intensity": null, "raman_active": true, "kinetic_energy": "O 81%", "motion": "stretches P–O"}, {"frequency_cm-1": 1128, "symmetry": "Ag", "relative_intensity": null, "raman_active": true, "kinetic_energy": "O 64%, P 36%", "motion": "stretches P–O"}, {"frequency_cm-1": 1135, "symmetry": "Au (∥ b)", "relative_intensity": 13, "raman_active": false, "kinetic_energy": "O 70%, P 28%", "motion": "stretches P–O"}, {"frequency_cm-1": 1139, "symmetry": "Ag", "relative_intensity": null, "raman_active": true, "kinetic_energy": "O 66%, P 34%", "motion": "stretches P–O"}, {"frequency_cm-1": 1148, "symmetry": "Bg", "relative_intensity": null, "raman_active": true, "kinetic_energy": "O 58%, P 41%", "motion": "stretches P–O"}, {"frequency_cm-1": 1152, "symmetry": "Bu (⊥ b)", "relative_intensity": 97, "raman_active": false, "kinetic_energy": "O 58%, P 42%", "motion": "stretches P–O"}, {"frequency_cm-1": 1155, "symmetry": "Au (∥ b)", "relative_intensity": 73, "raman_active": false, "kinetic_energy": "O 60%, P 39%", "motion": "stretches P–O"}, {"frequency_cm-1": 1182, "symmetry": "Ag", "relative_intensity": null, "raman_active": true, "kinetic_energy": "O 61%, P 39%", "motion": "stretches P–O"}, {"frequency_cm-1": 1191, "symmetry": "Bu (⊥ b)", "relative_intensity": 8, "raman_active": false, "kinetic_energy": "O 58%, P 41%", "motion": "stretches P–O"}, {"frequency_cm-1": 1191, "symmetry": "Bg", "relative_intensity": null, "raman_active": true, "kinetic_energy": "O 58%, P 42%", "motion": "stretches P–O"}, {"frequency_cm-1": 1227, "symmetry": "Au (∥ b)", "relative_intensity": 5, "raman_active": false, "kinetic_energy": "O 63%, P 36%", "motion": "stretches P–O"}, {"frequency_cm-1": 1266, "symmetry": "Bu (⊥ b)", "relative_intensity": 42, "raman_active": false, "kinetic_energy": "O 58%, P 42%", "motion": "stretches P–O"}, {"frequency_cm-1": 1289, "symmetry": "Bg", "relative_intensity": null, "raman_active": true, "kinetic_energy": "O 57%, P 43%", "motion": "stretches P–O"}]}, "ground_state": {"method": "r²SCAN", "program": "dft", "energy_above_hull_meV_per_atom": 0, "magnetic_order": "none"}, "notes_on_the_results": {"notes": ["The second strongest line, at 1152 cm⁻¹, is 97% as strong as the strongest, so a small error could make them change places.", "The Born charges, as means over directions and each element's atoms, are 1.28 for Rb, 2.00 for Be, 3.30 for P and −1.52 for O. A line's dipole needn't follow from the mean Born charges, since their principal values run from 1.56 to 2.33 for Be, from 2.52 to 4.00 for P and from −2.78 to −0.84 for O."]}, "run_times": {"this_property": ["r²SCAN DFPT Γ-point phonons, permittivity and Born charges with their ground state (32 atoms, 3×3×3 k-mesh, further k-points of its own for the field's response): 52 s on 16 vCPUs (AMD EPYC)."]}}